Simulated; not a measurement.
{"formula": "CaCoPdGe2", "space_group": "I-4m2", "property": "magnetic ground state among collinear orders", "method": {"name": "r²SCAN", "program": "dft", "known_error": "On metals of V to Ni other than oxides and halides in our tests, it told rightly whether a magnet has a net moment or is an antiferromagnet in 82 of 96, made strong magnets' net moments 14% too large on average, and gave moments to 13 of 22 that have no magnetic order. Its competing phases and elements may have used any of our builds. Put on one zero, their energies agreed within 0.13 meV per atom in nine of ten, but about one magnetic run in fifty ended in another state."}, "notes": ["The moments are spins alone, and a site's is that within a sphere whose radius is about 0.4 of its atom's shortest bond.", "r²SCAN puts the magnetic metals Cr, Fe and Co too low in energy beside many of their compounds, so one that has been made can seem unstable, most of all where that element is among its competing phases.", "Plain r²SCAN's moments in the antiferromagnetic metals that we tested were about right where the measured ones are large, but 1 to 2 μB too high where those are about 2 μB or less. Plain r²SCAN also gives moments, small or large, to many metals that have no magnetic order."], "caution": "Some of these results are doubtful; see the notes after them.", "values": {"magnetic_order": "antiferromagnetic", "kind_of_order_is_decided_in_this_method": true, "net_moment_μB_per_formula_unit": 0.0, "site_moments_μB": {"Co": [1.49, -1.49]}, "list_of_orders": [{"order": "the ground state's order (spins opposed in all of the Co–Co pairs at 4.17 Å, half at 5.87 Å and none at 5.89 Å)", "energy_meV_per_magnetic_atom": -53}, {"order": "spins opposed in none of the Co–Co pairs at 4.17 Å, all at 5.87 Å and none at 5.89 Å", "energy_meV_per_magnetic_atom": -10.3}, {"order": "parallel spins", "energy_meV_per_magnetic_atom": 0}, {"order": "spins opposed in half of the Co–Co pairs at 4.17 Å, half at 5.87 Å and all at 5.89 Å", "energy_meV_per_magnetic_atom": 88}]}, "structure": {"cell": {"a": 4.154, "c": 10.238}, "sites": [["Ca", "2a", 0, 0, 0], ["Co", "2c", 0, 0.5, 0.25], ["Pd", "2d", 0, 0.5, 0.75], ["Ge", "4e", 0, 0, 0.3739]], "relaxed_in": "r²SCAN", "starting_structure": "a calculated one from the Alexandria database"}, "ground_state": {"method": "r²SCAN", "program": "dft", "energy_above_hull_meV_per_atom": 15}, "notes_on_the_results": {"notes": ["By their coarse meshes of k-points, the list's energies can be several meV off.", "Spins are opposed in all of the Co–Co pairs at 4.15 Å and in none at 5.87 Å. The spins form alternating (110) layers, 2.9 Å apart.", "This is the lowest state found from five collinear starts. The list's distances and energies, per Co, are from rougher runs with fewer k-points, on the structure relaxed from parallel spins. With the two compared states relaxed and with the full k-points, this state lies 56 meV per Co below parallel spins. The list leaves out the state without moments, which lies at +215."]}}